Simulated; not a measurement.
{"formula": "K2ZrF6", "space_group": "C2/c", "property": "band gap under pressure", "method": {"name": "r²SCAN, from cells of slightly less and more volume with the shape and atoms relaxed, at 0 K", "program": "dft", "known_error": "In our tests of r²SCAN on nine mostly stiff crystals without moments, the gap's dE/d ln V was on average 1.0 eV from the measured one and its dE/dP 7 meV per GPa, though a soft crystal's error per GPa can be many times that."}, "notes": ["The remaining notes are on the crystal's structure and ground state.", "The gap of a halide in r²SCAN is typically 25 to 35% too narrow, by our tests."], "caution": "Some of these results are doubtful; see the notes after them.", "structure": {"cell": {"a": 6.554, "b": 11.377, "c": 6.937, "beta": 90.96}, "sites": [["K", "8f", 0.0235, 0.157, 0.0031], ["Zr", "4e", 0, 0.4529, 0.25], ["F", "8f", 0.039, 0.4004, 0.9546], ["F", "8f", 0.1909, 0.307, 0.2796], ["F", "8f", 0.209, 0.015, 0.2851]], "relaxed_in": "r²SCAN", "starting_structure": "a measured one from the Crystallography Open Database"}, "values": {"gap_slope_with_pressure_meV_per_GPa": 11.3, "gap_slope_with_log_volume_eV": -0.52, "least_direct_gap_slope_with_log_volume_eV": -0.55, "hydrostatic_bulk_modulus_GPa": 46.3}, "ground_state": {"method": "r²SCAN", "program": "dft", "energy_above_hull_meV_per_atom": 0, "band_gap_eV": 6.41, "magnetic_order": "none"}, "notes_on_the_results": {"notes": ["With 2% less and more volume (steps of 0.02 in ln V), and the shape and atoms relaxed, the pressure changes by +0.97 and −0.88 GPa, which is a bulk modulus of 46.3 GPa. Each 1% of volume changes a by 0.26%, b by 0.46% and c by 0.28%, and the angles too.", "The r²SCAN gap changes by +13 meV when squeezed and by −8 meV when stretched, so dE/d ln V is −0.52 eV and dE/dP is 11.3 meV per GPa. The two sides differ, so that slope is rough.", "The least direct gap changes by +14 meV when squeezed and by −9 meV when stretched, so its dE/d ln V is −0.55 eV and its dE/dP is 11.9 meV per GPa.", "A slope of under 1 eV in the volume is within the method's error, so even its sign is unsure."]}, "run_times": {"this_property": ["r²SCAN relaxation in a fixed cell, 9 runs (18 atoms, 144 k-points): from 10 s (1 step) to 24 s (6 steps) on 16 vCPUs (AMD EPYC), summing to 2.6 min.", "r²SCAN single point with band energies, 3 runs (18 atoms, 36 k-points): from 7 s (bands at 52 k-points) to 10 s (bands at 51 k-points) on 16 vCPUs (AMD EPYC), summing to 27 s.", "Together these used 49 vCPU-minutes."]}}